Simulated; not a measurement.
{"formula": "Sr3Ir3Si2", "space_group": "Pnma", "property": "plasma frequency and Fermi velocity", "method": {"name": "r²SCAN", "program": "The DFT code and BoltzTraP2 26.3.1", "known_error": "In our tests on 28 metals, its plasma frequencies missed the measured ones by 13% in the median and were mostly too high, most of all in the magnets Fe and FeSn, at 1.7 and 2.6 times the measured."}, "notes": ["BoltzTraP2 interpolated the bands from 2688 irreducible k-points. The sums over the Fermi surface are at 300 K, without spin–orbit coupling. The plasma frequency is Drude's, unscreened. All electrons are taken to have one mean free path λ, which isn't calculated. Correlations that make electrons heavier are left out."], "structure": {"cell": {"a": 7.966, "b": 14.605, "c": 6.023}, "sites": [["Sr", "4c", 0.1738, 0.25, 0.0827], ["Sr", "8d", 0.0204, 0.1104, 0.6306], ["Ir", "4c", 0.3241, 0.25, 0.5219], ["Ir", "8d", 0.1513, 0.0396, 0.1179], ["Si", "8d", 0.1344, 0.5921, 0.8772]], "relaxed_in": "r²SCAN", "starting_structure": "a calculated one from the Alexandria database"}, "values": {"plasma_frequency_eV": 2.32, "rms_fermi_velocity_1e5_m_per_s": 3.31, "resistivity_times_mean_free_path_1e-16_ohm_m2": 32.8, "lowest_plasma_frequency_eV": 1.55, "highest_plasma_frequency_eV": 3.22, "resistivity_times_mean_free_path_along_best_axis_1e-16_ohm_m2": 18.0, "resistivity_times_mean_free_path_along_worst_axis_1e-16_ohm_m2": 65.3}, "ground_state": {"method": "r²SCAN", "program": "dft", "energy_above_hull_meV_per_atom": 55, "magnetic_order": "none"}, "notes_on_the_results": {"notes": ["The plasma frequency is 3.22 eV along b, 1.82 along c and 1.55 along a, with a root mean square of 2.32. On their own k-mesh, these sums have 0.41 states per eV and atom at the Fermi level.", "The resistivity times λ is 18.0 × 10⁻¹⁶ Ω m² along b, 48.6 along c and 65.3 along a, with a harmonic mean of 32.8."]}, "run_times": {"this_property": ["r²SCAN single point with band energies, 16 runs (32 atoms, 105 k-points): from 53 s (bands at 30 k-points) to 5.1 min (bands at 537 k-points) on 16 vCPUs (Intel Xeon), summing to 45 min.", "BoltzTraP2, band interpolation and Boltzmann transport, 6 runs (32 atoms, 12 bands): from 2 s (30 irreducible k-points) to 48 s (2,688 irreducible k-points) on 4 vCPUs (AMD EPYC), summing to 68 s.", "Together these used 12 vCPU-hours."]}}